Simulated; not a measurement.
{"formula": "Cs2Ag2PbBr6", "space_group": "C2/m", "property": "band gap", "method": {"name": "HSE06, without phonons or spin–orbit coupling, but for the values that name the coupling", "program": "dft", "known_error": "In our tests on ten halides of Tl or Pb, HSE06 without spin–orbit coupling missed the measured gap by 0.3 eV on average, either way."}, "notes": ["HSE06's band edges were sought on its k-mesh, at points where the ground state's bands lie at or near their edges, and where its own levels pointed to a narrower gap. So a place that symmetry doesn't fix is usually taken from those bands, and is only rough.", "The change that spin–orbit coupling makes to the gap is from HSE06 made self-consistent with it.", "In our tests on five halides of Tl or Pb, HSE06's gap with the coupling was 0.4 to 1.0 eV narrower than the measured one.", "Coordinates of k are in the reciprocal axes of the conventional cell."], "values": {"band_gap_eV": 2.94, "gap_type": "indirect", "valence_top_at": "near k = (0.08, 0.34, −0.5)", "conduction_bottom_at": "zone-boundary point k = (0, 0, 0.5)", "least_direct_gap_eV": 3.06, "least_direct_gap_at": "zone-boundary point k = (0, 0, 0.5)", "band_gap_with_spin_orbit_eV": 2.69, "least_direct_gap_with_spin_orbit_eV": 2.79}, "structure": {"cell": {"a": 14.939, "b": 7.874, "c": 7.833, "beta": 119.41}, "sites": [["Cs", "4i", 0.2438, 0, 0.7058], ["Ag", "4i", 0.4239, 0, 0.3032], ["Pb", "2a", 0, 0, 0], ["Br", "4i", 0.2282, 0, 0.1553], ["Br", "8j", 0.0499, 0.2567, 0.3145]], "relaxed_in": "r²SCAN+rVV10", "starting_structure": "a calculated one from the Alexandria database"}, "ground_state": {"method": "r²SCAN+rVV10", "program": "dft", "energy_above_hull_meV_per_atom": 56, "band_gap_eV": 2.4, "band_gap_with_spin_orbit_eV": 2.17, "magnetic_order": "none"}, "notes_on_the_results": {"notes": ["At their nearest, the two edges' k-points lie 0.27 Å⁻¹ apart."]}, "run_times": {"this_property": ["HSE06 single point with band energies, 2 runs (11 atoms): 20 s (16 k-points, bands at 3 k-points) and 25 s (24 k-points, bands at 6 k-points) on 16 vCPUs (Intel Xeon).", "HSE06+SOC single point with band energies (11 atoms, 16 k-points, bands at 3 k-points): 2.5 min on 16 vCPUs (Intel Xeon).", "Together these used 53 vCPU-minutes."]}}